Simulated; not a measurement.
{"series": "Guests making the same hops into vacancies of amorphous Ru₅₀Zr₅₀, in which only the guest changes", "guest": "Pd", "host": "amorphous Ru₅₀Zr₅₀", "what": "One Pd atom on a site of Ru or Zr, hopping into a vacancy of that site's element beside it. A real glass needn't diffuse by vacancies, which can close up, above all when it's warm.", "method": "Plane-wave PAW DFT in our DFT code, in neutral cells at the host's own lattice, with a Gaussian smearing of 0.1 eV and no vibrational terms. r²SCAN relaxed the atoms to about 0.025 eV/Å, and ran climbing-image elastic bands to 0.06, at the one k-point (¼, ¼, ¼) and without the program's default test that a top has only one unstable direction. Its energies are single points with a search for lower electronic states, on a shifted 2×2×2 mesh, with a smooth cutoff centred on 510 eV, and are extrapolated to no smearing. PBEsol and RPBE have the same structures, scaled to the host's volume in that functional, with no relaxation or search of their own, so a very low barrier can come out negative. They start from r²SCAN's state, or for a foreign guest from V to Ni afresh, with a moment on it.", "search": "The learned potential PET-MAD-S 1.6 tried 24 random vacancies, each with up to three of its nearest like atoms. 14 stayed open at both ends of a hop with a barrier, and each took its easiest such hop. r²SCAN ran 12 of them for the host's own atom, and these are among those that it confirmed. So they aren't a fair sample of all its sites, and probably favour that atom over a guest. A guest starts from that atom's band. The potential also relaxed three bowed paths for it, and r²SCAN ran the lowest that went another way, if that was about as low. Other neighbours' hops, and the vacancy's way back round the guest, weren't tried.", "definitions": "The substitution energy is that of exchanging a host atom for the guest, with both elements as reservoirs. It and the binding count from any lower state to which the host relaxed once its atom was put back (host_settled_by_eV). A vacancy's formation energy is against its own element too. The binding is positive where the guest makes the vacancy cheaper to form. The barrier is the path's top over its start. The activation over the host's own atom is the guest's barrier, less that atom's on the same hop and less the binding. An element's reference is its crystal, relaxed in each functional: face-centred cubic Pd (μB an atom: 0.4 in r²SCAN, 0.2 in PBEsol, 0.4 in RPBE, though the real metal is no magnet); hexagonal close-packed Ru; hexagonal close-packed Zr. A rate is (kT/h) exp(−barrier/kT), with that prefactor assumed, for a guest that is already at the start. It ignores the hop back, and so is no rate of diffusion. Neighbours lie within 0.45 Å of the sum of the two covalent radii. Charges and volumes are Bader's, and are null where the program warned of unstable basins at or beside the guest, and for Be, whose charges proved erratic. Moments are Hirshfeld's, and in a host that is otherwise no magnet a small one on the cell alone may be an artefact. atoms_near lists those within 3.6 Å of the guest, by their x, y and z from it in Å. band is at the one k-point, and gives each image's distance of the guest from its start in Å, and its energy in eV. Of the other bands, an unfinished one was usually stopped as too high, so its top is no saddle, and one to no well ends under 0.05 eV below its top. band's_warnings are the program's own codes. estimated_change_at_a_relaxed_volume_eV comes from the pressures and the bulk modulus, and isn't included in any value.", "lab_check": "This missed its check. In 14 cases in glasses of metals alone, changes between guests in the main method's mean activation over the host's own atom were set against those in measured activation energies of diffusion (Hahn et al., 1987; Dörner and Mehrer, 1991; Sharma et al., 1994; Faupel et al., 2003). They were off by a mean of 0.28 eV, or 99% of their measured size, and 3 of the 6 over 0.3 eV had the right sign. No barrier, binding, substitution energy or vacancy's energy was checked by itself.", "known_errors": "Sites differ, and one guest's barriers in one host scatter by a median 60% of their mean. A missed path leaves a barrier too high. Twice as many bowed paths from another seed moved 48 barriers by a mean of 0.000 eV (0.0% of their mean size). Going from the one k-point to the mesh moved 1309 barriers of voids and vacancies by a mean of 0.05 eV (5% of their mean size), and a 3×3×3 mesh then moved 16 voids' barriers by a mean of 0.02 eV (1% of their mean size). VASP's r²SCAN, on the same structures, differed from 23 barriers by a mean of 0.005 eV (0.5% of their mean size). The test of a top's order left 13 voids' barriers unchanged, 12 of them in metallic glasses. Three more, in trial cells of nitrides, gave no comparison, as the repeat found a lower start. No larger cell was tried.", "the_host": {"cells": "3 periodic cells with no surface, chosen from four or five for a low energy and no strong Bragg peak, though so small a cell can be partly ordered or demixed. Learned potentials quenched them from the melt (NEP89, under 1 GPa, at about 7 and 30 K/ps; PET-MAD-S 1.6 at about 50 K/ps). The learned PET-MAD-S 1.6 annealed each briefly and kept whichever of 570 or more local disturbances, swaps of unlike atoms among them, lowered it, and r²SCAN relaxed it to about zero stress. Such a glass can still settle further, and a deposited film can be more porous, less pure or crystalline.", "atoms_in_a_cell": {"Ru": 50, "Zr": 50}, "in_r²SCAN_without_spin": {"density_g_cm3": 8.82, "one_cell's_rough_bulk_modulus_GPa": 170, "states_at_the_Fermi_level_per_eV_and_atom": 0.71}}, "over_the_hops": {"on_Ru_sites": {"substitution_energy_eV": {"count": 3, "mean": {"r²SCAN": -0.61, "PBEsol": -0.7, "RPBE": -0.59}, "r²SCAN's_range": [-0.78, -0.39], "r²SCAN's_standard_error": 0.12, "methods'_agreement_beyond_0.05_eV": {"on_each_member's_sign": {"agree": 3, "disagree": 0}, "on_each_pair's_order": {"agree": 3, "disagree": 0}}}, "binding_to_the_vacancy_eV": {"count": 3, "mean": {"r²SCAN": -0.02, "PBEsol": -0.02, "RPBE": 0.0}, "r²SCAN's_range": [-0.06, 0.06], "r²SCAN's_standard_error": 0.04, "methods'_agreement_beyond_0.05_eV": {"on_each_member's_sign": {"agree": 0, "disagree": 0, "too_close_to_tell": 3}, "on_each_pair's_order": {"agree": 2, "disagree": 0, "too_close_to_tell": 1}}}, "barrier_eV": {"count": 3, "mean": {"r²SCAN": 0.82, "PBEsol": 0.84, "RPBE": 0.75}, "r²SCAN's_range": [0.53, 1.14], "r²SCAN's_standard_error": 0.18, "methods'_agreement_beyond_0.05_eV": {"on_each_member's_sign": {"agree": 3, "disagree": 0}, "on_each_pair's_order": {"agree": 3, "disagree": 0}}}, "activation_over_the_host's_own_atom_eV": {"count": 3, "mean": {"r²SCAN": -0.17, "PBEsol": -0.16, "RPBE": -0.2}, "r²SCAN's_range": [-0.3, 0.05], "r²SCAN's_standard_error": 0.11, "methods'_agreement_beyond_0.05_eV": {"on_each_member's_sign": {"agree": 2, "disagree": 0, "too_close_to_tell": 1}, "on_each_pair's_order": {"agree": 2, "disagree": 0, "too_close_to_tell": 1}}}}, "on_Zr_sites": {"substitution_energy_eV": {"count": 1, "mean": {"r²SCAN": 1.06, "PBEsol": 0.98, "RPBE": 0.96}, "methods'_agreement_beyond_0.05_eV": {"on_each_member's_sign": {"agree": 1, "disagree": 0}}}, "binding_to_the_vacancy_eV": {"count": 1, "mean": {"r²SCAN": 0.0, "PBEsol": 0.04, "RPBE": 0.06}, "methods'_agreement_beyond_0.05_eV": {"on_each_member's_sign": {"agree": 0, "disagree": 0, "too_close_to_tell": 1}}}, "barrier_eV": {"count": 1, "mean": {"r²SCAN": 0.39, "PBEsol": 0.42, "RPBE": 0.38}, "methods'_agreement_beyond_0.05_eV": {"on_each_member's_sign": {"agree": 1, "disagree": 0}}}, "activation_over_the_host's_own_atom_eV": {"count": 1, "mean": {"r²SCAN": 0.04, "PBEsol": 0.07, "RPBE": 0.0}, "methods'_agreement_beyond_0.05_eV": {"on_each_member's_sign": {"agree": 0, "disagree": 0, "too_close_to_tell": 1}}}}}, "hops": [{"hop": 1, "cell": 1, "between_sites_of": "Ru", "barrier_eV": {"r²SCAN": 0.53, "PBEsol": 0.54, "RPBE": 0.49}, "end_over_start_eV": {"r²SCAN": 0.14, "PBEsol": 0.13, "RPBE": 0.12}, "substitution_energy_eV": {"r²SCAN": -0.78, "PBEsol": -0.87, "RPBE": -0.75}, "binding_to_the_vacancy_eV": {"r²SCAN": -0.04, "PBEsol": -0.04, "RPBE": -0.01}, "activation_over_the_host's_own_atom_eV": {"r²SCAN": 0.05, "PBEsol": 0.03, "RPBE": 0.0}, "barrier_of_the_host's_own_atom_eV": {"r²SCAN": 0.53, "PBEsol": 0.56, "RPBE": 0.5}, "vacancy's_formation_energy_with_no_guest_eV": {"r²SCAN": 1.42, "PBEsol": 1.46, "RPBE": 1.37}, "log10_of_the_hop's_rate_per_s": {"100 °C": {"r²SCAN": 5.7, "PBEsol": 5.6, "RPBE": 6.2, "spread": 0.6}, "400 °C": {"r²SCAN": 9.2, "PBEsol": 9.1, "RPBE": 9.4, "spread": 0.3}}, "in_r²SCAN": {"with_no_vacancy": {"distance_from_the_site_Å": 0.1, "neighbours": {"Ru": {"count": 4, "shortest_Å": 2.77, "mean_Å": 2.82}, "Zr": {"count": 6, "shortest_Å": 2.75, "mean_Å": 2.9}}, "charge_e": -1.13, "volume_Å³": 21.1, "moment_μB": 0.0}, "at_the_start": {"neighbours": {"Ru": {"count": 3, "shortest_Å": 2.81, "mean_Å": 2.84}, "Zr": {"count": 6, "shortest_Å": 2.8, "mean_Å": 2.88}}, "charge_e": -1.29, "volume_Å³": 23.5, "moment_μB": 0.0, "atoms_near": "Zr 0.66 2.59 -0.82; Zr -0.97 -1.91 1.80; Ru -2.75 -0.56 0.13; Ru 1.89 -1.30 1.67; Ru -2.10 1.87 -0.54; Zr -1.37 0.01 -2.53; Zr 1.04 1.53 2.23; Zr 2.26 -1.58 -0.96; Zr -0.78 -2.63 -1.24"}, "at_the_top": {"neighbours": {"Ru": {"count": 1, "shortest_Å": 2.75, "mean_Å": 2.75}, "Zr": {"count": 8, "shortest_Å": 2.69, "mean_Å": 3.09}}, "charge_e": -1.31, "volume_Å³": 24.9, "moment_μB": 0.0, "atoms_near": "Zr -0.83 2.54 -0.32; Zr 1.32 -2.26 -0.63; Ru 0.55 -1.71 2.08; Zr 0.29 0.09 -2.86; Zr -0.32 1.17 2.64; Zr -2.62 -0.27 -1.80; Ru 1.39 2.59 -1.58; Zr 3.16 0.32 -1.19; Zr 2.67 0.17 2.15; Zr -1.84 -2.91 -0.70; Ru 1.08 3.08 1.38"}, "moving_most_across_the_top": "the guest", "at_the_end": {"neighbours": {"Ru": {"count": 4, "shortest_Å": 2.85, "mean_Å": 2.98}, "Zr": {"count": 6, "shortest_Å": 2.69, "mean_Å": 2.83}}, "charge_e": -1.31, "volume_Å³": 23.3, "moment_μB": 0.0}, "jump_Å": 2.41, "neighbours_left_behind": 5, "other_atoms_that_moved_over_1_Å": [], "band": [[0.0, 0.0], [0.1, 0.05], [0.2, 0.07], [0.6, 0.16], [0.9, 0.37], [1.4, 0.58], [1.8, 0.4], [2.2, 0.28], [2.3, 0.25], [2.4, 0.21]], "moved_with_spin": false, "rise_in_the_cell's_pressure_from_start_to_top_GPa": -0.05, "estimated_change_at_a_relaxed_volume_eV": {"barrier": 0.0}}}, {"hop": 2, "cell": 1, "between_sites_of": "Ru", "barrier_eV": {"r²SCAN": 0.77, "PBEsol": 0.79, "RPBE": 0.7}, "end_over_start_eV": {"r²SCAN": 0.41, "PBEsol": 0.4, "RPBE": 0.39}, "substitution_energy_eV": {"r²SCAN": -0.65, "PBEsol": -0.74, "RPBE": -0.64}, "binding_to_the_vacancy_eV": {"r²SCAN": 0.06, "PBEsol": 0.04, "RPBE": 0.06}, "activation_over_the_host's_own_atom_eV": {"r²SCAN": -0.3, "PBEsol": -0.26, "RPBE": -0.31}, "barrier_of_the_host's_own_atom_eV": {"r²SCAN": 1.02, "PBEsol": 1.01}, "vacancy's_formation_energy_with_no_guest_eV": {"r²SCAN": 0.53, "PBEsol": 0.53, "RPBE": 0.5}, "log10_of_the_hop's_rate_per_s": {"100 °C": {"r²SCAN": 2.4, "PBEsol": 2.2, "RPBE": 3.4, "spread": 1.2}, "400 °C": {"r²SCAN": 7.3, "PBEsol": 7.2, "RPBE": 7.9, "spread": 0.7}}, "in_r²SCAN": {"with_no_vacancy": {"distance_from_the_site_Å": 0.2, "neighbours": {"Ru": {"count": 3, "shortest_Å": 2.84, "mean_Å": 2.91}, "Zr": {"count": 7, "shortest_Å": 2.69, "mean_Å": 2.83}}, "charge_e": -1.38, "volume_Å³": 21.5, "moment_μB": 0.0}, "at_the_start": {"neighbours": {"Ru": {"count": 2, "shortest_Å": 2.93, "mean_Å": 3.0}, "Zr": {"count": 7, "shortest_Å": 2.72, "mean_Å": 2.85}}, "charge_e": -1.54, "volume_Å³": 24.8, "moment_μB": 0.0, "atoms_near": "Zr -0.41 -2.64 0.53; Zr 2.06 1.78 -0.12; Zr -2.47 -0.55 -1.32; Zr -1.42 0.19 2.47; Zr 1.25 -0.80 -2.44; Zr -1.52 2.51 -0.13; Ru 0.72 1.96 2.06; Zr 1.97 -0.86 2.07; Ru 2.31 -1.97 -0.31; Ru -2.96 -1.64 1.19"}, "at_the_top": {"neighbours": {"Zr": {"count": 8, "shortest_Å": 2.62, "mean_Å": 3.04}}, "charge_e": -1.46, "volume_Å³": 26.1, "moment_μB": 0.0, "atoms_near": "Zr -1.48 1.94 0.96; Zr 2.39 0.90 0.90; Zr 1.55 -1.69 -1.50; Zr -2.36 -1.39 -0.38; Zr -1.01 0.40 -2.93; Ru 0.98 1.15 3.00; Zr 2.09 1.51 -2.24; Ru -3.09 1.09 -1.00; Zr -1.10 -0.56 3.24; Zr -0.04 -3.23 1.31; Ru 1.11 3.32 0.62"}, "moving_most_across_the_top": "the guest", "at_the_end": {"neighbours": {"Ru": {"count": 2, "shortest_Å": 3.02, "mean_Å": 3.09}, "Zr": {"count": 7, "shortest_Å": 2.62, "mean_Å": 2.83}}, "charge_e": -1.54, "volume_Å³": 24.7, "moment_μB": 0.0}, "jump_Å": 2.36, "neighbours_left_behind": 5, "other_atoms_that_moved_over_1_Å": [], "band": [[0.0, 0.0], [0.2, 0.11], [0.7, 0.52], [1.3, 0.76], [1.8, 0.62], [2.1, 0.42], [2.4, 0.37]], "moved_with_spin": false, "rise_in_the_cell's_pressure_from_start_to_top_GPa": 0.08, "estimated_change_at_a_relaxed_volume_eV": {"barrier": 0.0}}}, {"hop": 3, "cell": 2, "between_sites_of": "Zr", "doubts": ["Some of these results are doubtful; see the notes after them."], "barrier_eV": {"r²SCAN": 0.39, "PBEsol": 0.42, "RPBE": 0.38}, "end_over_start_eV": {"r²SCAN": 0.45, "PBEsol": 0.5, "RPBE": 0.47}, "substitution_energy_eV": {"r²SCAN": 1.06, "PBEsol": 0.98, "RPBE": 0.96}, "binding_to_the_vacancy_eV": {"r²SCAN": 0.0, "PBEsol": 0.04, "RPBE": 0.06}, "activation_over_the_host's_own_atom_eV": {"r²SCAN": 0.04, "PBEsol": 0.07, "RPBE": 0.0}, "barrier_of_the_host's_own_atom_eV": {"r²SCAN": 0.35, "PBEsol": 0.32, "RPBE": 0.33}, "vacancy's_formation_energy_with_no_guest_eV": {"r²SCAN": 3.12, "PBEsol": 3.28, "RPBE": 2.94}, "log10_of_the_hop's_rate_per_s": {"100 °C": {"r²SCAN": 7.6, "PBEsol": 7.2, "RPBE": 7.7, "spread": 0.5}, "400 °C": {"r²SCAN": 10.2, "PBEsol": 10.0, "RPBE": 10.3, "spread": 0.3}}, "in_r²SCAN": {"with_no_vacancy": {"distance_from_the_site_Å": 0.4, "neighbours": {"Ru": {"count": 6, "shortest_Å": 2.78, "mean_Å": 2.88}, "Zr": {"count": 6, "shortest_Å": 2.73, "mean_Å": 3.06}}, "charge_e": -0.75, "volume_Å³": 19.2, "moment_μB": 0.0}, "at_the_start": {"neighbours": {"Ru": {"count": 7, "shortest_Å": 2.8, "mean_Å": 2.95}, "Zr": {"count": 5, "shortest_Å": 2.87, "mean_Å": 3.01}}, "charge_e": -0.72, "volume_Å³": 20.1, "moment_μB": 0.0, "atoms_near": "Ru -2.79 -0.30 -0.11; Zr 0.67 2.32 1.55; Ru 0.70 -1.98 -1.96; Ru 2.75 0.81 -0.28; Ru -1.62 2.41 0.17; Ru 1.92 -0.01 2.19; Zr -1.70 0.72 -2.29; Zr 2.26 -1.88 0.39; Zr -1.21 -2.76 0.08; Ru 1.61 0.74 -2.55; Ru 0.30 -2.22 2.24; Zr 0.42 2.81 -1.63"}, "at_the_top": {"neighbours": {"Ru": {"count": 7, "shortest_Å": 2.66, "mean_Å": 2.88}, "Zr": {"count": 3, "shortest_Å": 2.84, "mean_Å": 2.93}}, "charge_e": -0.59, "volume_Å³": 20.2, "moment_μB": 0.0, "atoms_near": "Ru -1.84 -0.37 -1.89; Ru 1.05 0.00 2.48; Ru 1.41 -2.19 0.87; Ru -0.45 2.46 -1.32; Zr -0.89 1.82 1.99; Zr 1.73 2.38 0.07; Zr -0.06 -2.70 -1.33; Ru 2.95 0.02 0.68; Ru -2.77 1.31 0.20; Ru -1.74 -0.78 2.52; Ru -1.63 -2.89 0.88"}, "moving_most_across_the_top": "Ru, 6.7 Å from the guest", "at_the_end": {"neighbours": {"Ru": {"count": 7, "shortest_Å": 2.69, "mean_Å": 2.84}, "Zr": {"count": 3, "shortest_Å": 2.87, "mean_Å": 2.96}}, "charge_e": -0.58, "volume_Å³": 19.8, "moment_μB": 0.0}, "jump_Å": 1.91, "neighbours_left_behind": 6, "other_atoms_that_moved_over_1_Å": [], "band": [[0.0, 0.0], [0.8, 0.17], [1.5, 0.35], [1.8, 0.44], [2.1, 0.41], [2.0, 0.42], [1.9, 0.42]], "band's_warnings": ["neb_end_point"], "moved_with_spin": false, "rise_in_the_cell's_pressure_from_start_to_top_GPa": 0.25, "estimated_change_at_a_relaxed_volume_eV": {"barrier": 0.03}}, "notes_on_the_results": {"doubts": ["The end lies under 0.05 eV below the top, on the band or in the single points, so the guest may fall straight back."]}}, {"hop": 4, "cell": 3, "between_sites_of": "Ru", "barrier_eV": {"r²SCAN": 1.14, "PBEsol": 1.18, "RPBE": 1.04}, "end_over_start_eV": {"r²SCAN": 0.8, "PBEsol": 0.86, "RPBE": 0.73}, "substitution_energy_eV": {"r²SCAN": -0.39, "PBEsol": -0.5, "RPBE": -0.39}, "binding_to_the_vacancy_eV": {"r²SCAN": -0.06, "PBEsol": -0.06, "RPBE": -0.04}, "activation_over_the_host's_own_atom_eV": {"r²SCAN": -0.25, "PBEsol": -0.26, "RPBE": -0.29}, "barrier_of_the_host's_own_atom_eV": {"r²SCAN": 1.46, "PBEsol": 1.49, "RPBE": 1.38}, "vacancy's_formation_energy_with_no_guest_eV": {"PBEsol": 0.85, "RPBE": 0.92}, "log10_of_the_hop's_rate_per_s": {"100 °C": {"r²SCAN": -2.6, "PBEsol": -3.0, "RPBE": -1.2, "spread": 1.8}, "400 °C": {"r²SCAN": 4.6, "PBEsol": 4.3, "RPBE": 5.3, "spread": 1.0}}, "in_r²SCAN": {"with_no_vacancy": {"distance_from_the_site_Å": 0.0, "neighbours": {"Ru": {"count": 3, "shortest_Å": 2.84, "mean_Å": 2.85}, "Zr": {"count": 8, "shortest_Å": 2.72, "mean_Å": 2.9}}, "charge_e": -1.51, "volume_Å³": 21.9, "moment_μB": 0.0}, "at_the_start": {"neighbours": {"Ru": {"count": 2, "shortest_Å": 2.81, "mean_Å": 2.83}, "Zr": {"count": 8, "shortest_Å": 2.73, "mean_Å": 2.89}}, "charge_e": -1.78, "volume_Å³": 24.4, "moment_μB": 0.0, "atoms_near": "Zr 2.07 0.90 1.53; Zr -2.35 -0.86 1.10; Zr 0.71 -1.95 1.83; Zr -1.93 0.18 -2.00; Ru 0.37 2.70 0.68; Ru -2.13 1.84 0.45; Zr 0.64 2.13 -1.81; Zr 2.42 -0.71 -1.46; Zr -0.59 -2.65 -1.36; Zr -0.69 0.84 3.11"}, "at_the_top": {"neighbours": {"Ru": {"count": 1, "shortest_Å": 3.3, "mean_Å": 3.3}, "Zr": {"count": 6, "shortest_Å": 2.59, "mean_Å": 2.86}}, "charge_e": -1.52, "volume_Å³": 26.4, "moment_μB": 0.0, "atoms_near": "Zr -1.32 -2.23 0.10; Zr 2.62 0.06 -0.02; Zr -2.60 0.80 -0.48; Zr 0.02 2.76 -0.34; Zr 1.09 1.38 2.58; Ru 0.96 0.69 -3.08; Zr -1.22 -0.90 -2.94"}, "moving_most_across_the_top": "the guest", "at_the_end": {"neighbours": {"Ru": {"count": 1, "shortest_Å": 2.59, "mean_Å": 2.59}, "Zr": {"count": 7, "shortest_Å": 2.68, "mean_Å": 2.91}}, "charge_e": -1.6, "volume_Å³": 26.1, "moment_μB": 0.0}, "jump_Å": 2.65, "neighbours_left_behind": 6, "other_atoms_that_moved_over_1_Å": [], "band": [[0.0, 0.0], [0.0, 0.08], [0.1, 0.3], [0.4, 0.51], [1.0, 0.86], [1.7, 1.11], [2.2, 0.98], [2.5, 0.9], [2.6, 0.89], [2.6, 0.84], [2.6, 0.81]], "moved_with_spin": false, "rise_in_the_cell's_pressure_from_start_to_top_GPa": 0.06, "estimated_change_at_a_relaxed_volume_eV": {"barrier": 0.0}}}], "run_times": ["r²SCAN relaxations and elastic bands in our DFT code, for a hop into a vacancy, 5 runs (99 atoms): 33 to 71 s each on one H100.", "searches for lower electronic states, and single points in r²SCAN, PBEsol and RPBE, in our DFT code, 6 runs (99 to 100 atoms): 42 to 120 s each on one H200.", "a search for paths on the learned potential PET-MAD-S 1.6, 4 runs (99 atoms): 437 to 541 s each on 4 vCPUs (Intel Xeon).", "searches for lower electronic states, and single points in r²SCAN, PBEsol and RPBE, in our DFT code, 9 runs (99 to 100 atoms): 40 to 129 s each on one H100.", "r²SCAN relaxations in our DFT code, of a guest on the host's site, 4 runs (100 atoms): 191 to 329 s each on 8 vCPUs (AMD EPYC 9755).", "r²SCAN relaxations and elastic bands in our DFT code, for a hop into a vacancy, 3 runs (99 atoms): 30 to 33 s each on one H200.", "r²SCAN relaxation of an element's crystal in our DFT code, 3 runs (1 to 2 atoms): 9 to 12 s each on 8 vCPUs (AMD EPYC).", "PBEsol relaxation of an element's crystal in our DFT code, 3 runs (1 to 2 atoms): 8 to 9 s each on 8 vCPUs (AMD EPYC).", "RPBE relaxation of an element's crystal in our DFT code, 3 runs (1 to 2 atoms): 8 to 9 s each on 8 vCPUs (AMD EPYC)."]}